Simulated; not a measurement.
{"formula": "NaBS2O8", "space_group": "P2/c", "property": "effective masses", "method": {"name": "r²SCAN without spin–orbit coupling or phonons, as the bare bands' conductivity masses, averaged over each edge's carriers at 300 K", "program": "The DFT code and BoltzTraP2 26.3.1", "known_error": "We have no test on bands as narrow as its holes', whose masses depend strongly on the functional, and whose real carriers often hop as small polarons, while in our tests the electrons' masses of 12 semiconductors were 8% off HSE06's."}, "notes": ["A carrier's mass is the harmonic mean over directions.", "The distance to the next band is the least at one k-point, among the states within 0.1 eV of the edge.", "A density-of-states mass gives the effective density of states at 300 K, and can lie under the conductivity mass where a band isn't parabolic.", "The remaining notes are on the crystal's structure and ground state.", "The gap in r²SCAN is typically 20 to 30% too narrow, by our tests."], "values": {"electron_mass_mₑ": 0.6, "electron_masses_by_direction_mₑ": {"at 6° from the normal to the ab plane": 0.58, "along b": 0.6, "at 6° from a": 0.62}, "electron_density_of_states_mass_mₑ": 0.59, "effective_density_of_conduction_states_at_300_K_per_cm3": 1.2e+19, "conduction_bottom_at": "Γ", "distance_to_the_next_conduction_band_eV": 1.27, "hole_mass_mₑ": 5.5, "hole_masses_by_direction_mₑ": {"at 8° from [10−1]": 4.1, "at 21° from the normal to the bc plane": 5.5, "along b": 8.5}, "hole_density_of_states_mass_mₑ": 4.7, "effective_density_of_valence_states_at_300_K_per_cm3": 2.5e+20, "valence_top_at": "Γ", "distance_to_the_next_valence_band_eV": 0.04}, "structure": {"cell": {"a": 5.513, "b": 7.535, "c": 7.77, "beta": 108.78}, "sites": [["Na", "2e", 0, 0.066, 0.25], ["B", "2f", 0.5, 0.5457, 0.25], ["S", "4g", 0.3685, 0.2746, 0.0051], ["O", "4g", 0.1628, 0.1535, 0.9927], ["O", "4g", 0.3224, 0.4422, 0.1038], ["O", "4g", 0.3257, 0.3406, 0.8111], ["O", "4g", 0.3747, 0.2121, 0.4131]], "relaxed_in": "r²SCAN", "starting_structure": "a calculated one from the Materials Project"}, "ground_state": {"method": "r²SCAN", "program": "dft", "energy_above_hull_meV_per_atom": 0, "magnetic_order": "none"}, "run_times": {"this_property": ["r²SCAN single point with band energies, 5 runs (24 atoms, 36 k-points): from 9 s (bands at 62 k-points) to 21 s (bands at 320 k-points) on 16 vCPUs (AMD EPYC), summing to 82 s.", "BoltzTraP2, band interpolation and Boltzmann transport (24 atoms, 6 bands, 386 irreducible k-points): 5 s on 4 vCPUs (Intel Xeon).", "Together these used 22 vCPU-minutes."]}}